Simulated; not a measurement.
{"formula": "Tl2HfSe3", "space_group": "P2_1/m", "property": "point defect", "of": {"defect": "V on Hf's site"}, "method": {"name": "DD-RSH-CAM supercell at one k-point, with the atoms held where r²SCAN+rVV10 left them after a search in PBEsol, and corrected for its size", "program": "Our DFT code for the hybrid's energies, with VASP 6.6.1 for the search and the defect's orbitals, our DFT code for the band gap and the permittivities, our DFT code for the step to the valence-band top, and pydefect 0.10.1 for the correction", "known_error": "Only four levels of V to Ni in semiconductors were checked, which were 0.5 eV from measured ones on average and up to 1.2. Any check of this hybrid's levels against measurement, here or in the notes, used r²SCAN's step from the supercell's highest filled level to the valence-band top. None was repeated with the hybrid's own step, which is used here. That step is calculated in our DFT code. Those checks against measurement, and any on this hybrid's levels in the notes, took its energies from VASP, and weren't repeated with our DFT code's, which are used here."}, "notes": ["Charges from +1 to −3 were calculated, in a supercell of 48 atoms whose images lie 11.3 Å apart. There, at one mean-value k-point, away from Γ, VASP relaxed 28 defect structures with PBEsol, and then, with r²SCAN+rVV10, the best at each charge that the defect held. A relaxation stops, often at its first step in the second functional, once it is predicted to gain under 4 meV more in the first or 8 meV in the second, and that gain is counted. One that runs out of steps may have up to 50 meV left. The size correction (after Kumagai and Oba) uses a static permittivity of 21 to 29 by axis.", "Where V has a partly filled d or f shell, its levels are less sure, since its structures and spins come from semilocal functionals, and a hybrid too can misplace such a shell.", "Only the nearest neighbours are listed, so longer bonds may be left out.", "The remaining notes are on the crystal's structure and ground state.", "Without spin–orbit coupling, a narrow gap in r²SCAN+rVV10 of a compound of Sb, Te, Hg or Tl can be too wide as well as too narrow.", "With spin–orbit coupling a gap in r²SCAN+rVV10 is usually too narrow, so it needn't be nearer the real one than the gap without."], "caution": "Some of these results are doubtful; see the notes after them.", "structure": {"cell": {"a": 8.146, "b": 3.882, "c": 10.623, "beta": 97.39}, "sites": [["Tl", "2e", 0.0639, 0.25, 0.1587], ["Tl", "2e", 0.7504, 0.25, 0.5038], ["Hf", "2e", 0.4101, 0.25, 0.8345], ["Se", "2e", 0.1307, 0.25, 0.69], ["Se", "2e", 0.4526, 0.25, 0.2891], ["Se", "2e", 0.6913, 0.25, 0.0139]], "relaxed_in": "r²SCAN+rVV10", "starting_structure": "a measured one from the Crystallography Open Database"}, "values": {"host_band_gap_eV": 1.09, "stable_charges": [0, -1, -2], "further_charges_may_be_stable": true, "transition_levels": [{"charges": "0/-1", "above_valence_band_eV": null, "below_conduction_band_eV": null}, {"charges": "-1/-2", "above_valence_band_eV": 0.21, "below_conduction_band_eV": 0.88}]}, "ground_state": {"method": "r²SCAN+rVV10", "program": "our DFT code", "energy_above_hull_meV_per_atom": 0, "magnetic_order": "none"}, "notes_on_the_results": {"notes": ["VASP then ran DD-RSH-CAM on four of the defect's structures and on the perfect cell, with the atoms held. Those are the states that were stable in r²SCAN or might become so, with any other spin that lay lowest in PBEsol but that neither of the two could hold, and the hybrid hasn't tested any other charge. The valence-band top is the perfect cell's highest level, moved by DD-RSH-CAM's own step from its k-point to the true top, and the gap of 1.1 eV is DD-RSH-CAM's by our DFT code. These values leave out spin–orbit coupling, which narrows the ground state's gap by 0.13 eV. The step from the perfect cell's highest filled level to the valence-band top is 0.40 eV, by two DD-RSH-CAM runs in our DFT code on r²SCAN+rVV10's structures: the perfect supercell at its one k-point, and the crystal's own cell on a k-mesh. Having only one k-point shifts that level, usually downwards through the exact exchange, and counting the step from it cancels that error. DD-RSH-CAM's share of exact exchange falls from 100% at short range to 11% at long range, which is the inverse of the crystal's electronic permittivity, and is half way between at 0.4 Å. Where a band edge is made of d levels whose shell isn't full, DD-RSH-CAM's gap can be far too wide: by 1 to 3 eV in the monoxides from MnO to NiO (Liu et al., 2020, J. Phys.: Condens. Matter 32, 015502). In our tests it is 0.7 eV too wide in TiO₂, whose shell is empty, and in LiCoO₂, whose cobalt has no moment, it is 6.5 eV where HSE06 gives 4.2. Our DFT code then ran each of VASP's DD-RSH-CAM supercells again, with its own PAW files, starting from VASP's spins, and sought no other spin. The hybrid's energies and forces, the potentials for its size corrections and the perfect cell's levels are all our DFT code's. VASP's runs give only the shapes and heights of the defect's orbitals, which decide whether a state counts, and the atoms' shares of the spin.", "As the Fermi level rises through the gap, the defect's charge goes from 0 to −1, then −2. (0/−1) isn't settled: at a charge of 0, a further hole may well be held like the one before it, but this method can't show by how much. (−1/−2) lies 0.21 eV above the valence-band top and 0.88 eV below the conduction-band bottom. It isn't known whether the defect can turn positive.", "Counting from the valence-band top, the study from r²SCAN+rVV10's energies, in HSE06's gap of 1.0 eV, has (0/−1) not settled; (−1/−2) at 0.43 eV. That puts (−1/−2) 0.59 eV below HSE06's conduction-band bottom.", "At a charge of −1, with two unpaired electrons and 93% of the atoms' spin on one V, it has 6 Se at 2.52 to 2.70 Å, where Hf had 6 Se at 2.58 to 2.78 Å. At a charge of −2, with three unpaired electrons and 97% of the atoms' spin on one V, it has 6 Se at 2.70 to 2.75 Å, where Hf had 6 Se at 2.58 to 2.78 Å.", "In DD-RSH-CAM some of the charge is in a band at a charge of −3, so that state is left out.", "At a charge of 0, DD-RSH-CAM leaves a force of 1.2 eV/Å, net of any in the perfect cell, on an atom of a localised state that misses being stable by 0.27 eV, so that state might gain up to some tenths of an eV by relaxing.", "These further numbers aren't settled. By DD-RSH-CAM's own states, at 0, −1, −2 and −3, (0/−1) lies 0.26 eV inside the valence band. The energy of so spread a hole depends on the cell. At its one k-point, the perfect crystal's highest filled level lies 0.40 eV below the valence-band top, and the hole gains up to 0.18 eV by exchange with itself."]}, "run_times": {"this_property": ["Our DFT code, r²SCAN DFPT permittivity and Born charges with their ground state (12 atoms, 120 k-points, further k-points of its own for the field's response): 9 s on one H100 GPU.", "Our DFT code, RPA@r²SCAN dielectric matrix at one q-point with its ground state (12 atoms, 2 k-points, 1,390 empty bands, 150 eV screening cutoff): 62 s on 16 vCPUs (Intel Xeon).", "Our DFT code, DD-RSH-CAM single point (12 atoms, 48 k-points): 7.3 min on 16 vCPUs (Intel Xeon).", "Our DFT code, DD-RSH-CAM's screened stand-in single point with band energies (12 atoms, 48 k-points, bands at 1 k-point): 8.4 min on 16 vCPUs (Intel Xeon).", "Our DFT code, r²SCAN single point, 2 runs (12 atoms): 16 s (30 k-points) and 35 s (120 k-points) on 4 vCPUs (AMD EPYC).", "Our DFT code, r²SCAN single point with band energies (12 atoms, 72 k-points, bands at 137 k-points): 18 s on 16 vCPUs (AMD EPYC).", "Our DFT code, r²SCAN single point with band energies (12 atoms, 72 k-points, bands at 28 k-points): 30 s on 4 vCPUs (AMD EPYC).", "Our DFT code, HSE06 single point with band energies (12 atoms, 48 k-points, bands at 1 k-point): 3.3 min on 16 vCPUs (AMD EPYC).", "Our DFT code, r²SCAN single point with band energies (12 atoms, 70 k-points, bands at 4 k-points): 19 s on 4 vCPUs (AMD EPYC).", "Our DFT code, r²SCAN DFPT Γ-point phonons, permittivity and Born charges with their ground state (12 atoms, 72 k-points, 270-point k-mesh for the density and further k-points of its own for the field's response): 11 s on one H100 GPU.", "pydefect, finite-size charge corrections, 35 runs: 1 to 4 s each on 4 vCPUs, summing to 81 s.", "Our DFT code, DD-RSH-CAM single point of the perfect supercell for the step to the valence-band top (48 atoms, 1 k-point): 22 s on 16 vCPUs (Intel Xeon).", "Our DFT code, DD-RSH-CAM single point with band edges for the step to the valence-band top (12 atoms, 63 k-points): 28 s on 16 vCPUs (Intel Xeon).", "Our DFT code, DD-RSH-CAM single point of a supercell, 5 runs (48 atoms, 1 k-point): from 5.8 min to 34 min (both of those: spin-polarised) on 4 vCPUs (Intel Xeon), summing to 78 min.", "Its runs, timed or not, include those on the perfect crystal, and the semilocal search for the defect's structures."]}}